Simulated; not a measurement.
{"step": "cyclo[CH(SiH)CHCHCHCH]* → (Cp)* + SiH*", "abbreviations": {"Cp": "cyclopentadienyl, C5H5"}, "face": "HfSi(210)", "about": "Part of a network of reactions for the thermal atomic layer deposition of HfSi on itself. The slab was cut from the crystal at rev-vdW-DF2's lattice (a = 6.878, b = 3.778, c = 5.234 Å), and is 6.0 Å thick, with its lowest 42% of atoms held and Si outermost. In rev-vdW-DF2 it had the lowest surface energy of 39 endings of 9 low-index faces that aren't polar, each in its smallest cell, at chemical potentials midway between those of the film's equilibria with its two neighbouring solids. In rev-vdW-DF2's tests of this slab with Cl, CO and an adatom, a finer k-mesh than the energies' moved an energy of adsorption by up to 0.004 eV (0.2%), a wider cell (where the site was the same) by 0.009 eV (0.5%), and more held layers by 0.07 eV (4.1%), where the percentages are of those energies' mean size.", "method": "Plane-wave PAW DFT in our DFT code. rev-vdW-DF2 made the structures and vibrations, from starts that learned potentials proposed, and r²SCAN+rVV10, optB88-vdW and RPBE are single points on those structures. optB88-vdW is close kin to rev-vdW-DF2, so their agreement shows little, and RPBE has no dispersion, so it binds large fragments too weakly. A star marks what is adsorbed. Each fragment is alone in its cell on a clean face, where a film that grows is crowded and rough. Energies are electronic, with no zero-point energy unless they say so. The slab is Hf24Si24, with its lowest 20 atoms held, in a cell of 1.07 nm² by 22.5 Å, with a dipole correction. Its k-mesh is 2×2 shifted for structures and 3×3 for energies, which are extrapolated from a Gaussian smearing of 0.2 eV. Each energy had a search for lower electronic states. rev-vdW-DF2's also tested for a magnet, and the other methods have spin only where it found one. Wavenumbers are with the slab held still, so by the reduced mass the stretch of a bond to one of its atoms is too low, by up to about half where that atom is much the lighter. Reactants and products are each at their lowest found, and apart, from runs that aren't among those timed here. Atoms count as bonded within 1.22 times the sum of their covalent radii plus 0.1 Å, and hollows of different stacking aren't told apart.", "search": "The learned potential PET-MAD began 18 scans and 40 guesses with the bonds half made, and refined the lowest, which it also tried at 24 other places. Another learned potential climbed from 32 copies of the lowest tops. DFT tried 3 of the lowest paths, and a lower one may exist. Moves between sites and conformers are taken to be faster than the step. One calculator jumped between all these structures, which is the likely cause of any warning on its trajectory's energy.", "known_errors": ["Against 15 barriers of small molecules on Ru, Rh, Ir and NiAl, derived from measurements (three are those of functionals that match molecular beams, one of them RPBE), the mean absolute error was 0.41 eV (46% of the mean size) in rev-vdW-DF2, 0.50 (55%) in r²SCAN+rVV10, 0.35 (39%) in optB88-vdW and 0.16 (18%) in RPBE. On average rev-vdW-DF2 put the 7 from the gas 0.56 eV (77%) too low, the 5 splittings on the surface 0.29 eV (31%) too low and the 3 recombinations 0.28 eV (22%) too high. In rev-vdW-DF2, 29 differences between them of over 0.2 eV (0.87 on average) were 58% off, and 86% had the right sign. So rev-vdW-DF2 missed our pass mark (0.2 eV and 25%, with differences under 50% off and 85% right in sign). RPBE met it. Trends between faces are barely tested. No measured case had a halogen, a precursor or a large ligand, or was on Mo or a silicide.", "A random 162 steps were searched again on PET-MAD alone, about three times as hard and from another seed. In rev-vdW-DF2 its top was over 0.1 eV lower (about 14% of a typical barrier) in 24, and that much higher in 11. Only 10 of the lower ones were converged saddles that lead to the products, and those were at most 0.5 eV lower.", "As a test of the program alone, VASP made r²SCAN+rVV10 single points on the same structures for 1099 steps of smaller fragments without spin. Its barriers differed from our DFT code's by a mean 0.004 eV (0.6% of their mean size), and by at most 0.03."], "outcome": "The top is a saddle that was converged on DFT's forces, with a negative curvature along its mode. DFT relaxations from its two sides gave the structures before and after it. Those could stop at 0.05 eV/Å, so either may be a shelf and no true minimum.", "top_above_the_reactants_eV": {"rev-vdW-DF2": 0.55, "r²SCAN+rVV10": 0.7, "optB88-vdW": 0.53, "RPBE": 0.61, "range": "0.17 eV, 28% of their mean size (0.17 eV without RPBE)"}, "reaction_energy_eV": {"rev-vdW-DF2": -0.45, "r²SCAN+rVV10": -0.35, "optB88-vdW": -0.46, "RPBE": -0.38, "range": "0.11 eV, 27% of their mean size (0.11 eV without RPBE)", "signs": "agree"}, "rates": {"about": "By transition-state theory, at kT/h over the highest in free energy of the top and the two sides, with no tunnelling, diffusion or count of equivalent paths. Where two fragments meet, a constant is per site, and is to be multiplied by both coverages. The adsorbate's atoms vibrate harmonically on a rigid slab, with imaginary modes and those under 50 cm⁻¹ raised to that, which understates the entropy of what is loosely bound.", "°C": [200, 300, 400], "forward": {"rev-vdW-DF2_zero_point_change_to_the_top_eV": -0.04, "rev-vdW-DF2_prefactor_over_the_top_at_300_°C_per_s": "1.7e+13", "log10_rate_constant_per_s": {"rev-vdW-DF2": [7.7, 8.7, 9.4], "r²SCAN+rVV10": [6.1, 7.4, 8.3], "optB88-vdW": [7.9, 8.9, 9.6], "RPBE": [7.1, 8.2, 9.0], "range": [1.8, 1.5, 1.3], "range_without_RPBE": [1.8, 1.5, 1.3]}}, "backward": {"rev-vdW-DF2_zero_point_change_to_the_top_eV": -0.08, "rev-vdW-DF2_prefactor_over_the_top_at_300_°C_per_s": "1.8e+13", "log10_rate_constant_per_s": {"rev-vdW-DF2": [3.4, 5.2, 6.4], "r²SCAN+rVV10": [2.8, 4.7, 6.0], "optB88-vdW": [3.4, 5.2, 6.4], "RPBE": [3.4, 5.2, 6.5], "range": [0.6, 0.5, 0.5], "range_without_RPBE": [0.6, 0.5, 0.4]}}}, "in_rev-vdW-DF2": {"apart": {"cyclo[CH(SiH)CHCHCHCH]*": "Si to 2 Hf and 1 Si; H to 1 Hf; C to 1 Hf", "(Cp)*": "C to 1 Hf (×5)", "SiH*": "Si to 2 Hf and 1 Si; H to 1 Hf"}, "along_the_path": {"before": {"eV_against_the_top_on_the_structures_mesh": -0.54, "parting_Si1–C3_Å": 1.98, "bonded": "Si to 2 Hf and 1 Si; H to 1 Hf; C to 1 Hf"}, "top": {"eV_against_the_top_on_the_structures_mesh": 0.0, "parting_Si1–C3_Å": 3.08, "bonded": "Si to 2 Hf and 1 Si; H to 1 Hf; C to 1 Hf (×2)"}, "after": {"eV_against_the_top_on_the_structures_mesh": -0.84, "parting_Si1–C3_Å": 3.42, "bonded": "Si to 2 Hf and 1 Si; H to 1 Hf; C to 1 Hf (×5)"}}, "at_the_top": {"bonds_to_the_slab_Å": {"Si1–Si(s)": [2.46], "Si1–Hf(s)": [2.66, 2.78], "H2–Hf(s)": [2.09], "C9–Hf(s)": [2.48], "C11–Hf(s)": [2.68]}, "own_bonds_Å": {"Si1–H2": 1.59, "C3–C5": 1.41, "C5–C7": 1.41, "C7–C9": 1.44, "C3–C11": 1.43, "C9–C11": 1.43}, "bader_charge_e": -0.83, "bader_charges_e": {"Si1": 0.32, "C3": -0.07, "C5": -0.05, "C7": -0.11, "C9": -0.25, "C11": -0.19}, "work_function_eV": {"clean": 4.4, "with_it": 4.53}, "d_band_centre_of_the_bonded_atoms_when_clean_eV": 1.4, "largest_move_of_a_slab_atom_Å": 0.29, "wavenumbers_cm-1": "13i 45 59 103 119 164 198 243 249 395 572 586 690 714 731 798 811 821 864 931 982 1000 1038 1043 1111 1233 1324 1337 1401 1421 1598 3077 3093 3109 3117 3133", "structure_Å": "Si1 0.00 0.00 1.43; H2 1.28 0.93 1.60; C3 -2.49 0.73 3.09; H4 -1.73 0.17 3.62; C5 -2.55 2.13 2.95; H6 -1.77 2.84 3.25; C7 -3.74 2.46 2.28; H8 -4.10 3.47 2.07; C9 -4.47 1.25 2.05; H10 -5.55 1.20 1.87; C11 -3.67 0.17 2.52; H12 -4.00 -0.86 2.65; Hf(s) -0.69 -1.12 -0.88; Hf(s) 1.46 1.49 -0.41; Si(s) -1.30 1.46 -0.07; Hf(s) -3.75 0.35 -0.15"}}, "run_times": ["a search for a fragment's poses with the learned potential PET-MAD (60 atoms): 428 s on 16 vCPUs (AMD EPYC).", "a search for a step's saddles with the learned potential PET-MAD (60 atoms): 803 s on 16 vCPUs (AMD EPYC).", "rev-vdW-DF2 search for a saddle and its ends in our DFT code, with the learned potential PET-MAD choosing the steps, 2 runs (60 atoms): 822 to 852 s each on 16 vCPUs (AMD EPYC, Intel Xeon).", "rev-vdW-DF2 relaxation of a slab in our DFT code (48 atoms): 69 s on 16 vCPUs (Intel Xeon).", "rev-vdW-DF2 single point on a slab in our DFT code, with a search for lower electronic states, 3 runs (48 to 60 atoms): 25 to 376 s each on 16 vCPUs (Intel Xeon).", "r²SCAN+rVV10 single point on a slab in our DFT code, with a search for lower electronic states, 2 runs (48 to 60 atoms): 90 to 121 s each on 16 vCPUs (AMD EPYC).", "optB88-vdW single point on a slab in our DFT code, with a search for lower electronic states, 2 runs (48 to 60 atoms): 50 to 60 s each on 16 vCPUs (AMD EPYC).", "RPBE single point on a slab in our DFT code, with a search for lower electronic states, 2 runs (48 to 60 atoms): 24 to 44 s each on 16 vCPUs (AMD EPYC).", "searches for saddles and their ends with a learned potential, and not DFT (60 atoms): 28 s on one shared H100.", "rev-vdW-DF2 force constants of an adsorbate by finite differences in our DFT code, 2 runs (60 atoms): 413 to 553 s each on 16 vCPUs (AMD EPYC)."]}